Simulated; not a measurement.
{"formula": "AgMgSn2Te4", "space_group": "P2/m", "property": "surface energy and work function", "of": {"face": "(1 0 0)", "termination": "half a plane of Sn, with 2 Te at 1.86 Å beneath it as cut"}, "method": {"name": "r²SCAN+rVV10 on a slab", "program": "dft", "known_error": "In our r²SCAN tests, work functions were 0.2 eV too low on average and up to 0.7 (37 faces of 16 crystals), and five elements' mean surface energies within 21% of measurement; compounds' are untested."}, "notes": ["The surface stress is rough: in our test on one face of a metal, it went from 0.8 to 1.9 N/m with the mesh and the thickness.", "The cut leaves half of one plane on each side, and a face that ends in a whole plane can have very different values.", "The cut breaks 18.7 Sn–Te (3.09 to 3.13 Å) bonds per nm², for the two new faces together.", "The slab is bare and stoichiometric. A learned potential (PET-OMat) chose its cut and starting positions, from which r²SCAN+rVV10 relaxed it. A reconstruction may have been missed, and no other thickness was tried.", "The values leave out spin–orbit coupling."], "values": {"surface_energy_J_per_m2": 0.52, "work_function_eV": 4.54, "tensile_surface_stress_averaged_over_directions_N_per_m": 0.4, "outer_atoms_move_out_from_slab_middle_A": {"Sn": {"least": -0.26, "greatest": -0.16}}}, "structure": {"cell": {"a": 7.442, "b": 4.284, "c": 7.481, "beta": 109.55}, "sites": [["Ag", "1a", 0, 0, 0], ["Mg", "1f", 0, 0.5, 0.5], ["Sn", "1e", 0.5, 0.5, 0], ["Sn", "1g", 0.5, 0, 0.5], ["Te", "2m", 0.2342, 0, 0.7405], ["Te", "2n", 0.2345, 0.5, 0.2479]], "relaxed_in": "r²SCAN+rVV10", "starting_structure": "a calculated one from the Alexandria database", "slab": {"atoms": 32, "thickness_A": 14.0, "surface_cell": {"a": 7.48, "b": 8.57, "gamma": 90.0}}}, "ground_state": {"method": "r²SCAN+rVV10", "program": "dft", "energy_above_hull_meV_per_atom": 31, "magnetic_order": "none"}, "notes_on_the_results": {"notes": ["Another cut of this face gives 0.6 J/m²."]}, "run_times": {"this_property": ["The learned potential PET-OMat, first guess at the structure, which DFT may not use (8 atoms): 10 s on 4 vCPUs (AMD EPYC).", "The learned potential PET-OMat, screening and relaxations of candidate slabs, 3 runs (at most 112 atoms): from 40 s (1 face) to 3.5 min (14 faces) on 16 vCPUs (AMD EPYC), summing to 5.0 min.", "r²SCAN+rVV10 relaxation in a fixed cell, 5 runs (cell with vacuum): from 2.0 min (32 atoms, 25 k-points, 7 steps) to 4.8 min (32 atoms, 25 k-points, 6 steps) on 16 vCPUs (Intel Xeon), summing to 14 min.", "r²SCAN+rVV10 single point, 8 runs: from 26 s (8 atoms, 1,001 k-points) to 2.2 min (32 atoms, 56 k-points, cell with vacuum) on 16 vCPUs, summing to 12 min.", "Together these used 8.2 vCPU-hours.", "These runs were for 5 cuts of its faces together."]}}